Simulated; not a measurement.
{"formula": "Cu2CrS4", "space_group": "P-42m", "property": "large polarons", "method": {"name": "r²SCAN+rVV10, by Fröhlich's model and Feynman's solution of it, from the band masses, the Born charges and the vibrations at Γ, with the response to a field in r²SCAN", "program": "dft", "known_error": "In our tests on six simple semiconductors and halides, the electrons' coupling lay within 20% of the value that follows from measurements in five (listed by Devreese, arXiv:cond-mat/0004497) and was half of it in CuCl (whose measured phonon we took from memory), and holes, edges of d or f bands and compounds of Pb, Bi or Po weren't tested."}, "notes": ["Masses are in electron masses, at the polar phonons' energy from each band edge, and α is the Fröhlich coupling. The model leaves out short-range forces, which can trap a carrier whatever its α.", "The remaining notes are on the crystal's structure and ground state.", "r²SCAN+rVV10 puts Cu's and Ag's filled d levels too high, so such a compound's gap is typically 0.6 to 1.1 eV too narrow, and can close."], "caution": "Some of these results are doubtful; see the notes after them.", "values": {"electron_frohlich_coupling": 0.26, "electron_polaron_binding_meV": 10, "electron_polaron_mass_m_e": 2.3, "hole_frohlich_coupling": 0.198, "hole_polaron_binding_meV": 7.4, "hole_polaron_mass_m_e": 0.84, "mean_longitudinal_polar_phonon_meV": 39}, "structure": {"cell": {"a": 5.207, "c": 5.124}, "sites": [["Cu", "2e", 0.5, 0, 0], ["Cr", "1a", 0, 0, 0], ["S", "4n", 0.2301, 0.2301, 0.2503]], "relaxed_in": "r²SCAN+rVV10", "starting_structure": "a calculated one, made by putting other elements into a structure from the Materials Project or the Crystallography Open Database and relaxing it with the learned potential PET-OMat"}, "ground_state": {"method": "r²SCAN+rVV10", "program": "dft", "energy_above_hull_meV_per_atom": 153, "magnetic_order": "none"}, "notes_on_the_results": {"notes": ["ε∞ is 7.89 and ε₀ is 8.49, and 1/ε∞ − 1/ε₀, as a mean over directions, is 0.00916. The longitudinal polar modes that screen most lie between 20 and 61 meV. One mean stands for them only roughly.", "Electrons, at Γ: the conductivity mass is 2.2, and α uses ⟨√m⟩² = 2.3, over 2 bands. Summed over the polar modes, α is 0.26, and with a mean phonon of 40 meV the length √(ħ/2mω) is 6.5 Å. The polaron is bound by 10.4 meV, and its mass is 2.3. Another valley at X, 0.09 eV further from the gap, is left out.", "Holes, at M: the conductivity mass is 0.80, and α uses ⟨√m⟩² = 1.0. Summed over the polar modes, α is 0.20, and with a mean phonon of 37 meV the length √(ħ/2mω) is 9.9 Å. The polaron is bound by 7.4 meV, and its mass is 0.84. With the band's anisotropy, the coupling is taken to add to the polaron's mass as α = 0.26 would in a round band. By direction and band, the masses run from about 0.52 to 9.7 or more, so one mass stands for them only roughly. At 0.61 Å⁻¹ from this edge the band is still within 0.04 eV of it, where even the heaviest fitted mass would put it 0.15 eV away. So the band is flatter along that way than the model takes it to be, or has another valley there, and these carriers' values are rough.", "With so narrow a calculated gap, ε∞ and a light band's mass can be far off, and the polarons' values with them.", "The remaining notes are on the crystal's structure and ground state.", "Another structure of this formula, one built by analogy with a form of Cu₂WS₄, in space group I-42m, lies 7 meV per atom below the crystal."]}, "run_times": {"this_property": ["r²SCAN+rVV10 finite-difference Γ-point phonons with their ground state (7 atoms, 250 k-points): 69 s on 16 vCPUs (Intel Xeon).", "r²SCAN DFPT permittivity and Born charges with their ground state (7 atoms, 250 k-points, further k-points of its own for the field's response): 45 s on 4 vCPUs (Intel Xeon 6975P-C).", "r²SCAN+rVV10 single point with band energies, 6 runs (7 atoms, 150 k-points): from 8 s (bands at 11 k-points) to 22 s (bands at 49 k-points) on 4 vCPUs (Intel Xeon), summing to 75 s.", "Together these used 26 vCPU-minutes."]}}